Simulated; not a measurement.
{"formula": "Rh5Ir", "space_group": "P4/mmm", "property": "plasma frequency and Fermi velocity", "method": {"name": "r²SCAN", "program": "The DFT code and BoltzTraP2 26.3.1", "known_error": "In our tests on 28 metals, its plasma frequencies missed the measured ones by 13% in the median and were mostly too high, most of all in the magnets Fe and FeSn, at 1.7 and 2.6 times the measured."}, "notes": ["BoltzTraP2 interpolated the bands from 3996 irreducible k-points. The sums over the Fermi surface are at 300 K, without spin–orbit coupling. The plasma frequency is Drude's, unscreened. All electrons are taken to have one mean free path λ, which isn't calculated. Correlations that make electrons heavier are left out."], "structure": {"cell": {"a": 2.692, "c": 11.423}, "sites": [["Rh", "1a", 0, 0, 0], ["Rh", "2g", 0, 0, 0.3339], ["Rh", "2h", 0.5, 0.5, 0.1654], ["Ir", "1d", 0.5, 0.5, 0.5]], "relaxed_in": "r²SCAN", "starting_structure": "a calculated one from the Alexandria database"}, "values": {"plasma_frequency_eV": 9.12, "rms_fermi_velocity_1e5_m_per_s": 6.17, "resistivity_times_mean_free_path_1e-16_ohm_m2": 3.84, "lowest_plasma_frequency_eV": 8.65, "highest_plasma_frequency_eV": 9.34, "resistivity_times_mean_free_path_along_best_axis_1e-16_ohm_m2": 3.64, "resistivity_times_mean_free_path_along_worst_axis_1e-16_ohm_m2": 4.32}, "ground_state": {"method": "r²SCAN", "program": "dft", "energy_above_hull_meV_per_atom": 7, "magnetic_order": "none"}, "notes_on_the_results": {"notes": ["The plasma frequency is 9.34 eV in the ab plane and 8.65 along c, with a root mean square of 9.12. On their own k-mesh, these sums have 1.15 states per eV and atom at the Fermi level.", "The resistivity times λ is 3.64 × 10⁻¹⁶ Ω m² in the ab plane and 4.32 along c, with a harmonic mean of 3.84."]}, "run_times": {"this_property": ["r²SCAN single point with band energies, 6 runs (6 atoms, 512 k-points): from 17 s (bands at 98 k-points) to 32 s (bands at 320 k-points) on 4 vCPUs (Intel Xeon), summing to 2.6 min.", "r²SCAN single point with band energies, 7 runs (6 atoms, 512 k-points): from 6 s to 28 s (both of those: bands at 999 k-points) on 16 vCPUs, summing to 76 s.", "BoltzTraP2, band interpolation and Boltzmann transport, 4 runs (6 atoms, 14 bands): from 13 s (225 irreducible k-points) to 29 s (1,467 irreducible k-points) on 4 vCPUs (AMD EPYC), summing to 82 s.", "BoltzTraP2, band interpolation and Boltzmann transport (6 atoms, 14 bands, 3,996 irreducible k-points): 94 s on 32 vCPUs (Intel Xeon).", "Together these used 86 vCPU-minutes."]}}